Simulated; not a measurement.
{"formula": "TlTmSe2", "space_group": "R-3m", "property": "large polarons", "method": {"name": "r²SCAN+rVV10, by Fröhlich's model and Feynman's solution of it, from the band masses, the Born charges and the vibrations at Γ, with the response to a field in r²SCAN", "program": "our DFT code", "known_error": "In our tests on six simple semiconductors and halides, the electrons' coupling lay within 20% of the value that follows from measurements in five (listed by Devreese, arXiv:cond-mat/0004497) and was half of it in CuCl (whose measured phonon we took from memory), and holes, edges of d or f bands and compounds of Pb, Bi or Po weren't tested; none of those tests used our PAW files with 4f in the core."}, "notes": ["Spin–orbit coupling is left out. Where an edge is made of the levels of Tl or Se, other than s levels, it can change that carrier's mass severalfold, and the other values change with the mass.", "With 4f held in the core, the band edges are those of the other electrons, and the real crystal may have a 4f level between them.", "Masses are in electron masses, at the polar phonons' energy from each band edge, and α is the Fröhlich coupling. The model leaves out short-range forces, which can trap a carrier whatever its α.", "Here k is in the reciprocal vectors of the cell that is given.", "The remaining notes are on the crystal's structure and ground state.", "Tm is calculated as trivalent, with its 4f electrons held in the core, so their moment and levels are left out. Its PAW file is pslibrary's, regenerated with an added f projector that was set by agreement with VASP.", "Tm's empty 4f level may really lie below the conduction band, and narrow the gap.", "The gap in r²SCAN+rVV10 is typically 20 to 30% too narrow, by our tests.", "With spin–orbit coupling a gap in r²SCAN+rVV10 is usually too narrow, so it needn't be nearer the real one than the gap without.", "The ground state's values with spin–orbit coupling are our DFT code's without it, plus the changes that VASP finds in r²SCAN, since our DFT code can't add it with our PAW files that hold 4f electrons in the core."], "caution": "Some of these results are doubtful; see the notes after them.", "structure": {"cell": {"a": 4.073, "c": 23.109}, "sites": [["Tl", "3a", 0, 0, 0], ["Tm", "3b", 0, 0, 0.5], ["Se", "6c", 0, 0, 0.2342]], "relaxed_in": "r²SCAN+rVV10", "starting_structure": "a calculated one from the Materials Project"}, "values": {"electron_frohlich_coupling": 2.23, "electron_polaron_binding_meV": 45, "electron_polaron_mass_m_e": 1.4, "hole_frohlich_coupling": 1.25, "hole_polaron_binding_meV": 25, "hole_polaron_mass_m_e": 0.34, "mean_longitudinal_polar_phonon_meV": 20}, "ground_state": {"method": "r²SCAN+rVV10", "program": "our DFT code", "energy_above_hull_meV_per_atom": 0, "magnetic_order_without_4f_moments": "none"}, "notes_on_the_results": {"notes": ["ε∞ is 7.44 and ε₀ is 21.0, and 1/ε∞ − 1/ε₀, as a mean over directions, is 0.0865. The longitudinal polar modes that screen most lie between 10 and 25 meV.", "Electrons, at a point near k = (0, 0.46, 1.05): the conductivity mass is 0.86, and α uses ⟨√m⟩² = 0.92. Summed over the polar modes, α is 2.23, and with a mean phonon of 20 meV the length √(ħ/2mω) is 14.5 Å. The polaron is bound by 45.3 meV, and its mass is 1.4. By direction and band, the masses run from about 0.59 to 2.0 or more, so one mass stands for them only roughly.", "Holes, at the zone-boundary point k = (0, 0, 1.5): the conductivity mass is 0.26, and α uses ⟨√m⟩² = 0.29. Summed over the polar modes, α is 1.25, and with a mean phonon of 20 meV the length √(ħ/2mω) is 25.8 Å. The polaron is bound by 25.0 meV, and its mass is 0.34. With the band's anisotropy, the coupling is taken to add to the polaron's mass as α = 1.43 would in a round band. By direction and band, the masses run from about 0.14 to 0.46 or more, so one mass stands for them only roughly.", "With so narrow a calculated gap, ε∞ and a light band's mass can be far off, and the polarons' values with them.", "The remaining notes are on the crystal's structure and ground state.", "The ground state's band edges weren't searched for again with spin–orbit coupling, so its gap with that may be too wide."]}, "run_times": {"this_property": ["Our DFT code, r²SCAN+rVV10 finite-difference Γ-point phonons with their ground state (4 atoms, 196 k-points): 39 s on 16 vCPUs (AMD EPYC).", "Our DFT code, r²SCAN DFPT permittivity and Born charges with their ground state (4 atoms, 196 k-points, 256-point k-mesh for the field's response in a reduced basis, 2,376-point k-mesh for the sum of the electric susceptibility): 4.4 min on 4 vCPUs (AMD EPYC).", "Our DFT code, r²SCAN+rVV10 single point with band energies, 2 runs (4 atoms, 100 k-points): 9 s (bands at 56 k-points) and 14 s (bands at 197 k-points) on 4 vCPUs (AMD EPYC).", "Together these used 29 vCPU-minutes."]}}